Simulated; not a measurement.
{"formula": "Ba2AuN", "space_group": "R-3m", "property": "electronic permittivity and Born charges", "method": {"name": "HSE06 perturbation theory, with the ions held, on the structure from r²SCAN+rVV10", "program": "dft", "known_error": "In our tests of HSE06 on 19 crystals without moments, the electronic permittivity was typically 2% from the measured one, and at worst 35% too low."}, "notes": ["The indices and the reflectance, at normal incidence, hold well below the gap and above the vibrations, and the polarisability is by Clausius and Mossotti's relation. A single permittivity is a mean over directions, and the single index and the reflectance follow from the mean electronic permittivity. The principal indices are listed lowest first, and the birefringence is their spread.", "Tensors have x along a and y in the plane of a and b, and a Born tensor is that of the atom at its site's listed position, with a row for each direction of the field.", "The structure's stability wasn't tested in HSE06.", "The values leave out spin–orbit coupling."], "caution": "Some of these results are doubtful; see the notes after them.", "values": {"electronic_permittivity": 9.41, "refractive_index": 3.07, "principal_refractive_indices": [3.025, 3.089, 3.089], "birefringence": 0.064, "reflectance_below_the_gap": 0.258, "electronic_polarisability_Å3_per_formula_unit": 19.4, "electronic_permittivity_tensor": [[9.54, 0, 0], [0, 9.54, 0], [0, 0, 9.15]], "born_charges_e": [{"site": "Ba", "mean": 2.52, "tensor": [[2.6, 0, 0], [0, 2.6, 0], [0, 0, 2.34]]}, {"site": "Au", "mean": -0.94, "tensor": [[-0.85, 0, 0], [0, -0.85, 0], [0, 0, -1.14]]}, {"site": "N", "mean": -4.09, "tensor": [[-4.36, 0, 0], [0, -4.36, 0], [0, 0, -3.54]]}]}, "structure": {"cell": {"a": 4.027, "c": 23.524}, "sites": [["Ba", "6c", 0, 0, 0.23], ["Au", "3a", 0, 0, 0], ["N", "3b", 0, 0, 0.5]], "relaxed_in": "r²SCAN+rVV10", "starting_structure": "a calculated one from the Alexandria database"}, "ground_state": {"method": "r²SCAN+rVV10", "program": "dft", "energy_above_hull_meV_per_atom": 39, "magnetic_order": "none"}, "notes_on_the_results": {"notes": ["Those differ slightly, which adds to the error of any difference between the runs, and can by itself fail a check.", "The field's first k-mesh was too coarse, so HSE06's response is from a finer one.", "Where the gap without exact exchange is narrow or closed, as it is here, HSE06's electronic permittivity can be far off.", "The remaining notes are on the crystal's structure and ground state.", "At its size, the gap in r²SCAN+rVV10 is typically 20 to 40% too narrow, by our tests, and can be under half the real one."]}, "run_times": {"this_property": ["HSE06 single point (4 atoms, 100 k-points): 9 s on 16 vCPUs (AMD EPYC).", "HSE06 DFPT permittivity and Born charges with their ground state (4 atoms, 100 k-points): 5.9 min on 16 vCPUs (AMD EPYC).", "r²SCAN DFPT permittivity and Born charges with their ground state (4 atoms, 100 k-points): 36 s on 4 vCPUs (AMD EPYC).", "r²SCAN DFPT permittivity and Born charges with their ground state (4 atoms, 392 k-points, 2,646-point k-mesh for the density and further k-points of its own for the field's response): 24 s on 16 vCPUs (AMD EPYC).", "HSE06 DFPT permittivity and Born charges with their ground state (4 atoms, 392 k-points, further k-points of its own for the field's response): 1.8 min on 32 vCPUs (AMD EPYC).", "Together these used 2.7 vCPU-hours."]}}